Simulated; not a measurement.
{"material": "amorphous B₀.₉Ti₀.₁O₁.₅₅ on GaP", "family": "amorphous insulators on silicon, germanium and other cubic channels", "design": {"channel": "GaP", "host": "B", "guest": "Ti", "share": 0.1, "nitrogen": 0}, "what": "one periodic stack of amorphous B₀.₉Ti₀.₁O₁.₅₅ and GaP(001), with two interfaces", "formula": "Ga48Ti6B52O102P40", "method": "A stack is periodic, with two abrupt interfaces on GaP(001), and has no native oxide, interlayer, hydrogen or fixed charge. Both of the channel's faces end in Ga. The insulator has just enough extra anions to take the electrons of the faces' cut bonds. The insulator was melted and quenched between the faces by the learned potential PET-MAD, with every mass set to 25 u, under restraints that keep the channel whole, its back bonds free of anions, the anions apart and the film unpolarised. Then r²SCAN relaxed it for up to about eight steps at one k-point, with the channel's inner planes held, and lined up the two sides by the potentials at their atoms. The insulator's edges are medians over 6 cells of the glass alone, which PET-MAD quenched and r²SCAN relaxed. They are from PBE0 with 1/ε∞ of exact exchange, in one snapshot of PET-MAD's zero-point and 300 K vibrations. The channel's edges are HSE06's at r²SCAN's lattice, with the valence edge raised as spin–orbit coupling raises r²SCAN's. The code is our DFT code, but for the channel's lattice and spin–orbit shift and the glass's ε∞, which are VASP's.", "check_against_measurements": {"summary": "This method failed its check, against internal photoemission from one group on 12 channels and photoemission from seven groups on silicon. Between channels, a change in the insulator's conduction edge over the channel's valence edge was 0.68 eV off (root mean square), where 0.5 was allowed and predicting no change gives 0.70. A change of insulator was 0.69 eV off for electrons, against 0.64, and 0.87 for holes, against 0.92. Without silica, both were about twice as far off as predicting no change. Against internal photoemission, the conduction edges of insulators other than silica lay 0.5 eV too low on silicon, on average, and 0.5 eV too high on germanium. Barriers for holes were 0.7 eV too high on average, and Al₂O₃'s and HfO₂'s on silicon 0.9 to 2.3 eV too high. Nine of the alloy channels weren't compared, SiGe among them. The channel's gap, which the barrier for electrons subtracts, is unchecked, as are the density, the permittivity and the bonds.", "properties": {}}, "caveats": ["The potential feels no long-range field, and it sets where the ions near the interface end up, and so the interface's dipole. Melting eight pairs again in r²SCAN moved their mean barriers by up to 0.7 eV, and the standard errors leave that out.", "A stack has a gap if r²SCAN gives it over 0.3 eV at its one k-point. The others are averaged in, and the mean is unsound if they are the majority.", "By our own rule, a cell is partly crystallised if its cations' strongest Bragg peak is over half a perfect crystal's. Glassy ones have 0.15 to 0.4 of it, and some lie between.", "The hybrid's gaps of these glasses can miss those of real films by about 2 eV either way. Silica's is 9.9 eV against a measured 8.9 (Afanas'ev and Stesmans, 2000)."], "this_stack": {"electron_barrier_ev": 2.345, "hole_barrier_ev": 4.09, "r2scan_gap_at_one_k_point_ev": 2.417}, "mean_of_all_stacks": {"electron_barrier_ev": 2.242, "hole_barrier_ev": 4.193, "percent_with_a_gap": 90.0}, "partly_crystallised": false, "strongest_bragg_peak_of_the_cations": 0.128, "mean_atom_of_the_channel_faces": {"bonds_to_insulator_anions": 2.0, "bonds_to_insulator_cations": 0.062, "bonds_along_the_face": 0.0, "share_with_under_four_bonds": 0.0}, "largest_force_left_ev_angstrom": 0.072, "quench_ps": 13.8, "structure_from_learned_potential": {"lattice_angstrom": [[10.9, 0.0, 0.0], [0.0, 10.9, 0.0], [0.0, 0.0, 35.318]], "sites_fractional": [["Ga", 0.0133, 0.009, 0.3847], ["Ga", 0.2328, 0.2156, 0.3826], ["Ga", 0.0138, 0.5165, 0.3897], ["Ga", 0.2406, 0.7418, 0.375], ["Ga", 0.5162, 0.0179, 0.3818], ["Ga", 0.7308, 0.2203, 0.3897], ["Ga", 0.503, 0.4875, 0.3808], ["Ga", 0.7317, 0.7316, 0.3844], ["P", 0.1267, 0.3775, 0.3505], ["P", 0.3777, 0.1248, 0.3435], ["P", 0.1225, 0.8787, 0.3429], ["P", 0.3795, 0.6198, 0.345], ["P", 0.6323, 0.3644, 0.3464], ["P", 0.8721, 0.1209, 0.3486], ["P", 0.6286, 0.8742, 0.347], ["P", 0.878, 0.6237, 0.3489], ["Ga", 0.9975, 0.2516, 0.311], ["Ga", 0.2523, 0.001, 0.3066], ["Ga", 0.9967, 0.7483, 0.3078], ["Ga", 0.247, 0.4954, 0.3085], ["Ga", 0.5017, 0.2529, 0.3075], ["Ga", 0.7535, 0.9997, 0.3086], ["Ga", 0.5021, 0.7523, 0.308], ["Ga", 0.7516, 0.4975, 0.3093], ["P", 0.125, 0.125, 0.27], ["P", 0.375, 0.375, 0.27], ["P", 0.125, 0.625, 0.27], ["P", 0.375, 0.875, 0.27], ["P", 0.625, 0.125, 0.27], ["P", 0.875, 0.375, 0.27], ["P", 0.625, 0.625, 0.27], ["P", 0.875, 0.875, 0.27], ["Ga", 0.0, 0.0, 0.2315], ["Ga", 0.25, 0.25, 0.2315], ["Ga", 0.0, 0.5, 0.2315], ["Ga", 0.25, 0.75, 0.2315], ["Ga", 0.5, 0.0, 0.2315], ["Ga", 0.75, 0.25, 0.2315], ["Ga", 0.5, 0.5, 0.2315], ["Ga", 0.75, 0.75, 0.2315], ["P", 0.125, 0.375, 0.1929], ["P", 0.375, 0.125, 0.1929], ["P", 0.125, 0.875, 0.1929], ["P", 0.375, 0.625, 0.1929], ["P", 0.625, 0.375, 0.1929], ["P", 0.875, 0.125, 0.1929], ["P", 0.625, 0.875, 0.1929], ["P", 0.875, 0.625, 0.1929], ["Ga", 0.0, 0.25, 0.1543], ["Ga", 0.25, 0.0, 0.1543], ["Ga", 0.0, 0.75, 0.1543], ["Ga", 0.25, 0.5, 0.1543], ["Ga", 0.5, 0.25, 0.1543], ["Ga", 0.75, 0.0, 0.1543], ["Ga", 0.5, 0.75, 0.1543], ["Ga", 0.75, 0.5, 0.1543], ["P", 0.125, 0.125, 0.1157], ["P", 0.375, 0.375, 0.1157], ["P", 0.125, 0.625, 0.1157], ["P", 0.375, 0.875, 0.1157], ["P", 0.625, 0.125, 0.1157], ["P", 0.875, 0.375, 0.1157], ["P", 0.625, 0.625, 0.1157], ["P", 0.875, 0.875, 0.1157], ["Ga", 1.0, 0.9952, 0.0764], ["Ga", 0.2564, 0.2455, 0.0783], ["Ga", 0.9975, 0.5012, 0.0788], ["Ga", 0.2512, 0.7501, 0.0755], ["Ga", 0.4995, 0.9974, 0.0768], ["Ga", 0.7482, 0.2555, 0.0777], ["Ga", 0.5026, 0.4969, 0.0745], ["Ga", 0.7511, 0.7524, 0.078], ["P", 0.1305, 0.378, 0.0427], ["P", 0.3778, 0.1246, 0.0384], ["P", 0.1202, 0.8673, 0.0355], ["P", 0.3804, 0.6304, 0.034], ["P", 0.6325, 0.3738, 0.0362], ["P", 0.8714, 0.1272, 0.0407], ["P", 0.6318, 0.8784, 0.0389], ["P", 0.876, 0.6267, 0.0415], ["Ga", 0.0202, 0.2334, 0.0095], ["Ga", 0.2452, 0.0035, 0.0023], ["Ga", 0.0019, 0.7263, 0.9974], ["Ga", 0.2356, 0.5139, 0.0017], ["Ga", 0.5192, 0.2344, 0.9984], ["Ga", 0.7315, 0.0294, 0.9997], ["Ga", 0.5488, 0.7276, 0.9997], ["Ga", 0.7532, 0.5156, 0.9993], ["B", 0.2837, 0.6329, 0.7447], ["O", 0.6866, 0.6674, 0.5193], ["O", 0.605, 0.3759, 0.8523], ["O", 0.2099, 0.0791, 0.553], ["Ti", 0.9531, 0.4933, 0.6087], ["B", 0.1463, 0.1714, 0.534], ["O", 0.2434, 0.8044, 0.4281], ["O", 0.4224, 0.3322, 0.9687], ["O", 0.701, 0.7673, 0.6089], ["O", 0.393, 0.1469, 0.4953], ["Ti", 0.2369, 0.1786, 0.8803], ["O", 0.508, 0.7861, 0.5326], ["O", 0.151, 0.2813, 0.6626], ["O", 0.4269, 0.2498, 0.845], ["O", 0.2923, 0.9982, 0.4585], ["O", 0.9253, 0.0758, 0.46], ["Ti", 0.3333, 0.6082, 0.8299], ["O", 0.1597, 0.2585, 0.8416], ["B", 0.3366, 0.1148, 0.4627], ["O", 0.9405, 0.9298, 0.7983], ["O", 0.9691, 0.4539, 0.4339], ["O", 0.8245, 0.7801, 0.6884], ["O", 0.9148, 0.7553, 0.9546], ["B", 0.3232, 0.3436, 0.9468], ["O", 0.6382, 0.6113, 0.9781], ["O", 0.5581, 0.6728, 0.762], ["B", 0.3047, 0.2906, 0.7678], ["O", 0.8787, 0.4685, 0.9653], ["O", 0.7355, 0.2596, 0.5408], ["B", 0.1985, 0.2027, 0.6885], ["O", 0.357, 0.0664, 0.8692], ["B", 0.0888, 0.9077, 0.8654], ["O", 0.1618, 0.2905, 0.541], ["O", 0.1273, 0.6458, 0.4074], ["B", 0.1467, 0.721, 0.4384], ["O", 0.3938, 0.3888, 0.4069], ["B", 0.8667, 0.0604, 0.5814], ["B", 0.996, 0.9041, 0.6176], ["O", 0.8495, 0.3865, 0.5818], ["O", 0.1234, 0.1156, 0.4033], ["O", 0.0192, 0.2728, 0.9557], ["O", 0.2379, 0.3734, 0.7886], ["O", 0.6888, 0.6272, 0.7102], ["B", 0.6282, 0.9309, 0.6742], ["B", 0.1854, 0.3649, 0.8235], ["B", 0.1953, 0.3601, 0.5734], ["O", 0.5147, 0.8293, 0.9539], ["O", 0.3366, 0.8988, 0.5559], ["B", 0.5579, 0.6355, 0.799], ["B", 0.4678, 0.8813, 0.5538], ["O", 0.0971, 0.5931, 0.979], ["O", 0.6101, 0.8198, 0.6915], ["Ti", 0.3661, 0.0103, 0.6604], ["O", 0.405, 0.4612, 0.8432], ["Ti", 0.8532, 0.8567, 0.836], ["O", 0.5636, 0.9308, 0.8983], ["O", 0.9148, 0.4996, 0.6527], ["O", 0.0962, 0.0407, 0.7693], ["O", 0.044, 0.4772, 0.8985], ["O", 0.2354, 0.48, 0.5613], ["B", 0.2824, 0.0169, 0.5753], ["B", 0.829, 0.8445, 0.9519], ["O", 0.0771, 0.1279, 0.5046], ["O", 0.3348, 0.5354, 0.7259], ["B", 0.0532, 0.9844, 0.8008], ["O", 0.2794, 0.6907, 0.5637], ["B", 0.1755, 0.313, 0.6265], ["O", 0.2284, 0.4224, 0.9571], ["O", 0.7081, 0.8733, 0.5373], ["O", 0.2457, 0.6989, 0.8633], ["B", 0.6567, 0.5546, 0.5053], ["B", 0.6398, 0.3333, 0.5327], ["O", 0.9719, 0.9016, 0.4232], ["B", 0.4242, 0.451, 0.7347], ["O", 0.1, 0.7155, 0.4729], ["O", 0.7224, 0.8203, 0.9309], ["O", 0.608, 0.1248, 0.408], ["O", 0.0932, 0.8251, 0.6103], ["O", 0.964, 0.2852, 0.4735], ["O", 0.1145, 0.1261, 0.9128], ["O", 0.7879, 0.4917, 0.8507], ["O", 0.6075, 0.6022, 0.403], ["O", 0.8427, 0.9549, 0.9689], ["O", 0.9728, 0.8667, 0.8711], ["O", 0.3064, 0.2816, 0.9133], ["B", 0.9873, 0.1655, 0.4801], ["O", 0.1515, 0.8293, 0.528], ["B", 0.665, 0.6212, 0.4382], ["B", 0.3192, 0.9113, 0.4322], ["B", 0.6073, 0.8603, 0.9269], ["O", 0.1577, 0.4772, 0.8399], ["O", 0.1307, 0.1785, 0.7202], ["B", 0.6683, 0.9546, 0.5646], ["O", 0.3134, 0.0249, 0.6109], ["O", 0.53, 0.0014, 0.6647], ["O", 0.089, 0.3703, 0.6031], ["O", 0.3197, 0.9308, 0.9627], ["O", 0.6476, 0.4573, 0.5285], ["O", 0.3967, 0.3328, 0.7454], ["B", 0.636, 0.7738, 0.5297], ["B", 0.0904, 0.1683, 0.9474], ["O", 0.9042, 0.176, 0.5737], ["O", 0.6295, 0.5366, 0.8076], ["O", 0.2749, 0.6353, 0.7831], ["O", 0.48, 0.6886, 0.8246], ["B", 0.6188, 0.9835, 0.8672], ["O", 0.6396, 0.5428, 0.4669], ["B", 0.1281, 0.7181, 0.6274], ["O", 0.1287, 0.1175, 0.9817], ["O", 0.5408, 0.9634, 0.5709], ["B", 0.6715, 0.4709, 0.8377], ["O", 0.6207, 0.125, 0.9764], ["O", 0.1276, 0.6108, 0.6048], ["B", 0.4541, 0.1301, 0.855], ["O", 0.9509, 0.9102, 0.6534], ["O", 0.9797, 0.5907, 0.8447], ["B", 0.9588, 0.9545, 0.4578], ["O", 0.3087, 0.1449, 0.6828], ["O", 0.5671, 0.0829, 0.8501], ["B", 0.3873, 0.8522, 0.9437], ["B", 0.0769, 0.8128, 0.4976], ["B", 0.8308, 0.2787, 0.5662], ["O", 0.7434, 0.0339, 0.5817], ["O", 0.4618, 0.337, 0.4694], ["B", 0.4, 0.3156, 0.437], ["B", 0.4812, 0.3642, 0.8469], ["B", 0.8549, 0.5938, 0.8417], ["O", 0.7452, 0.9718, 0.6666], ["O", 0.1772, 0.8822, 0.8917], ["O", 0.2765, 0.1678, 0.7696], ["O", 0.241, 0.7322, 0.7253], ["O", 0.1688, 0.7026, 0.663], ["O", 0.5445, 0.4799, 0.7299], ["O", 0.3298, 0.205, 0.434], ["B", 0.9112, 0.3465, 0.4431], ["O", 0.7246, 0.9424, 0.8524], ["O", 0.9552, 0.9728, 0.5882], ["B", 0.839, 0.8884, 0.6695], ["O", 0.9864, 0.8927, 0.4909], ["O", 0.3509, 0.7759, 0.9156], ["O", 0.7436, 0.7177, 0.4364], ["B", 0.5973, 0.5934, 0.7337], ["O", 0.2734, 0.3004, 0.6027], ["B", 0.2492, 0.7977, 0.5485], ["B", 0.1693, 0.1272, 0.7537], ["B", 0.7901, 0.7048, 0.5983], ["Ti", 0.0296, 0.4566, 0.9488], ["B", 0.7083, 0.7422, 0.6972], ["B", 0.4607, 0.2544, 0.499], ["B", 0.2566, 0.7869, 0.8903], ["B", 0.2322, 0.7713, 0.689], ["O", 0.2868, 0.8784, 0.6785], ["O", 0.885, 0.6477, 0.5866], ["O", 0.8036, 0.6996, 0.8289], ["O", 0.8092, 0.3079, 0.4251], ["O", 0.529, 0.2721, 0.5295], ["O", 0.4107, 0.9117, 0.4075], ["B", 0.0588, 0.5135, 0.862], ["O", 0.1209, 0.9781, 0.8342], ["B", 0.2126, 0.5886, 0.5762]]}, "structure_after_r2scan": {"lattice_angstrom": [[10.9, 0.0, 0.0], [0.0, 10.9, 0.0], [0.0, 0.0, 35.318]], "sites_fractional": [["Ga", 0.0117, 0.0094, 0.3854], ["Ga", 0.2288, 0.2174, 0.3831], ["Ga", 0.0117, 0.5162, 0.3894], ["Ga", 0.2397, 0.7423, 0.3749], ["Ga", 0.5138, 0.018, 0.3829], ["Ga", 0.7265, 0.2216, 0.3904], ["Ga", 0.5017, 0.4895, 0.3816], ["Ga", 0.7337, 0.7337, 0.3849], ["P", 0.1259, 0.3781, 0.3505], ["P", 0.3754, 0.1257, 0.3445], ["P", 0.1217, 0.8799, 0.3432], ["P", 0.3788, 0.6206, 0.3452], ["P", 0.63, 0.3652, 0.347], ["P", 0.8699, 0.1219, 0.3495], ["P", 0.6284, 0.8756, 0.3478], ["P", 0.8766, 0.624, 0.3488], ["Ga", 0.9968, 0.2507, 0.311], ["Ga", 0.2522, 0.0013, 0.3067], ["Ga", 0.9965, 0.7482, 0.3078], ["Ga", 0.247, 0.4956, 0.3084], ["Ga", 0.5007, 0.2521, 0.3078], ["Ga", 0.753, 0.0002, 0.3088], ["Ga", 0.5027, 0.7528, 0.3083], ["Ga", 0.7504, 0.4972, 0.3094], ["P", 0.125, 0.125, 0.27], ["P", 0.375, 0.375, 0.27], ["P", 0.125, 0.625, 0.27], ["P", 0.375, 0.875, 0.27], ["P", 0.625, 0.125, 0.27], ["P", 0.875, 0.375, 0.27], ["P", 0.625, 0.625, 0.27], ["P", 0.875, 0.875, 0.27], ["Ga", 0.0, 0.0, 0.2315], ["Ga", 0.25, 0.25, 0.2315], ["Ga", 0.0, 0.5, 0.2315], ["Ga", 0.25, 0.75, 0.2315], ["Ga", 0.5, 0.0, 0.2315], ["Ga", 0.75, 0.25, 0.2315], ["Ga", 0.5, 0.5, 0.2315], ["Ga", 0.75, 0.75, 0.2315], ["P", 0.125, 0.375, 0.1929], ["P", 0.375, 0.125, 0.1929], ["P", 0.125, 0.875, 0.1929], ["P", 0.375, 0.625, 0.1929], ["P", 0.625, 0.375, 0.1929], ["P", 0.875, 0.125, 0.1929], ["P", 0.625, 0.875, 0.1929], ["P", 0.875, 0.625, 0.1929], ["Ga", 0.0, 0.25, 0.1543], ["Ga", 0.25, 0.0, 0.1543], ["Ga", 0.0, 0.75, 0.1543], ["Ga", 0.25, 0.5, 0.1543], ["Ga", 0.5, 0.25, 0.1543], ["Ga", 0.75, 0.0, 0.1543], ["Ga", 0.5, 0.75, 0.1543], ["Ga", 0.75, 0.5, 0.1543], ["P", 0.125, 0.125, 0.1157], ["P", 0.375, 0.375, 0.1157], ["P", 0.125, 0.625, 0.1157], ["P", 0.375, 0.875, 0.1157], ["P", 0.625, 0.125, 0.1157], ["P", 0.875, 0.375, 0.1157], ["P", 0.625, 0.625, 0.1157], ["P", 0.875, 0.875, 0.1157], ["Ga", 0.9996, 0.996, 0.0766], ["Ga", 0.2551, 0.2465, 0.0785], ["Ga", 0.9965, 0.5024, 0.0791], ["Ga", 0.2498, 0.7512, 0.0754], ["Ga", 0.4978, 0.999, 0.077], ["Ga", 0.7466, 0.2565, 0.078], ["Ga", 0.5009, 0.4988, 0.0747], ["Ga", 0.7485, 0.7544, 0.0782], ["P", 0.1303, 0.3804, 0.0431], ["P", 0.3755, 0.1249, 0.0385], ["P", 0.1168, 0.8668, 0.0353], ["P", 0.3804, 0.6335, 0.0338], ["P", 0.6293, 0.3748, 0.0363], ["P", 0.8701, 0.1281, 0.0412], ["P", 0.63, 0.8813, 0.0389], ["P", 0.8726, 0.6276, 0.0422], ["Ga", 0.018, 0.2366, 0.0106], ["Ga", 0.2432, 0.0024, 0.0026], ["Ga", 0.9947, 0.7273, 0.9975], ["Ga", 0.2337, 0.5174, 0.0022], ["Ga", 0.5155, 0.2348, 0.9987], ["Ga", 0.73, 0.0321, 0.0001], ["Ga", 0.5477, 0.7314, 0.9994], ["Ga", 0.7487, 0.5173, 0.0003], ["B", 0.2488, 0.6219, 0.7453], ["O", 0.6756, 0.6525, 0.5216], ["O", 0.5552, 0.3835, 0.8559], ["O", 0.2066, 0.0651, 0.549], ["Ti", 0.9321, 0.4771, 0.6188], ["B", 0.1321, 0.1603, 0.5356], ["O", 0.2379, 0.8066, 0.428], ["O", 0.4167, 0.3362, 0.9706], ["O", 0.6488, 0.7305, 0.6055], ["O", 0.4055, 0.1374, 0.4935], ["Ti", 0.2199, 0.1883, 0.8813], ["O", 0.4928, 0.7666, 0.5329], ["O", 0.1045, 0.2427, 0.6661], ["O", 0.3848, 0.2522, 0.8434], ["O", 0.285, 0.0012, 0.4578], ["O", 0.9155, 0.0725, 0.4599], ["Ti", 0.3157, 0.6204, 0.8289], ["O", 0.1246, 0.2762, 0.8493], ["B", 0.3377, 0.1142, 0.4623], ["O", 0.9172, 0.886, 0.8099], ["O", 0.9685, 0.451, 0.4334], ["O", 0.7616, 0.7282, 0.684], ["O", 0.9027, 0.7514, 0.9552], ["B", 0.3186, 0.3457, 0.9481], ["O", 0.6397, 0.6175, 0.9779], ["O", 0.5389, 0.6414, 0.7575], ["B", 0.235, 0.2784, 0.7716], ["O", 0.876, 0.465, 0.9683], ["O", 0.7596, 0.2532, 0.5462], ["B", 0.1588, 0.1645, 0.6911], ["O", 0.3296, 0.0656, 0.867], ["B", 0.0683, 0.9066, 0.8744], ["O", 0.1392, 0.2759, 0.5475], ["O", 0.1239, 0.6475, 0.4067], ["B", 0.141, 0.7234, 0.4375], ["O", 0.3931, 0.3938, 0.4089], ["B", 0.8381, 0.0423, 0.5905], ["B", 0.9654, 0.8714, 0.6226], ["O", 0.8146, 0.364, 0.6017], ["O", 0.1189, 0.1189, 0.4043], ["O", 0.0176, 0.2736, 0.9569], ["O", 0.1705, 0.3685, 0.7895], ["O", 0.6003, 0.5881, 0.6961], ["B", 0.5927, 0.9099, 0.6711], ["B", 0.1212, 0.3723, 0.825], ["B", 0.1768, 0.3399, 0.5804], ["O", 0.518, 0.8336, 0.9521], ["O", 0.3178, 0.8765, 0.5553], ["B", 0.5417, 0.617, 0.7954], ["B", 0.4487, 0.8626, 0.5528], ["O", 0.093, 0.5952, 0.9804], ["O", 0.5548, 0.7968, 0.684], ["Ti", 0.3424, 0.9993, 0.6591], ["O", 0.3551, 0.4628, 0.8421], ["Ti", 0.825, 0.861, 0.8518], ["O", 0.555, 0.9457, 0.8977], ["O", 0.925, 0.4914, 0.6641], ["O", 0.0585, 0.9964, 0.7735], ["O", 0.0349, 0.4798, 0.901], ["O", 0.2283, 0.4567, 0.5699], ["B", 0.2665, 0.9982, 0.5734], ["B", 0.8258, 0.8477, 0.9511], ["O", 0.0585, 0.1227, 0.5068], ["O", 0.2865, 0.5175, 0.7275], ["B", 0.0265, 0.9479, 0.8076], ["O", 0.2609, 0.6707, 0.567], ["B", 0.1405, 0.284, 0.6317], ["O", 0.2255, 0.4272, 0.9575], ["O", 0.6908, 0.8593, 0.539], ["O", 0.2322, 0.7043, 0.8647], ["B", 0.6607, 0.542, 0.5041], ["B", 0.6643, 0.3162, 0.5313], ["O", 0.9707, 0.8995, 0.4235], ["B", 0.3667, 0.4248, 0.7367], ["O", 0.094, 0.7146, 0.4719], ["O", 0.7241, 0.8378, 0.9261], ["O", 0.6033, 0.1271, 0.4091], ["O", 0.0721, 0.8087, 0.6138], ["O", 0.9588, 0.2828, 0.4732], ["O", 0.1075, 0.1233, 0.9145], ["O", 0.7371, 0.4992, 0.8624], ["O", 0.6066, 0.6059, 0.403], ["O", 0.8411, 0.9535, 0.9704], ["O", 0.9495, 0.8896, 0.8846], ["O", 0.3016, 0.2798, 0.9153], ["B", 0.975, 0.1625, 0.4805], ["O", 0.1272, 0.8038, 0.5315], ["B", 0.6672, 0.6197, 0.4379], ["B", 0.3141, 0.9129, 0.4322], ["B", 0.6057, 0.8724, 0.9248], ["O", 0.0653, 0.4813, 0.8341], ["O", 0.0926, 0.1243, 0.7214], ["B", 0.6453, 0.9434, 0.5643], ["O", 0.2896, 0.0045, 0.6097], ["O", 0.5069, 0.9973, 0.6639], ["O", 0.0657, 0.3562, 0.6086], ["O", 0.3254, 0.9343, 0.9635], ["O", 0.6685, 0.4387, 0.5248], ["O", 0.3282, 0.3105, 0.7479], ["B", 0.6214, 0.7576, 0.5314], ["B", 0.0865, 0.1682, 0.949], ["O", 0.8819, 0.1581, 0.5921], ["O", 0.6143, 0.5246, 0.808], ["O", 0.242, 0.6277, 0.7839], ["O", 0.4663, 0.6809, 0.8197], ["B", 0.6053, 0.0088, 0.8676], ["O", 0.643, 0.5379, 0.4659], ["B", 0.11, 0.7001, 0.629], ["O", 0.1265, 0.1186, 0.9832], ["O", 0.5174, 0.9503, 0.5691], ["B", 0.6335, 0.4715, 0.8427], ["O", 0.6177, 0.1259, 0.9768], ["O", 0.1027, 0.5944, 0.606], ["B", 0.4233, 0.1336, 0.8533], ["O", 0.9156, 0.8487, 0.6573], ["O", 0.9228, 0.6134, 0.8615], ["B", 0.953, 0.9517, 0.458], ["O", 0.2758, 0.1227, 0.6851], ["O", 0.5412, 0.0994, 0.8498], ["B", 0.3893, 0.8564, 0.9432], ["B", 0.0644, 0.8045, 0.498], ["B", 0.8182, 0.2629, 0.5807], ["O", 0.7158, 0.0229, 0.5831], ["O", 0.4739, 0.3292, 0.4688], ["B", 0.4033, 0.3153, 0.4376], ["B", 0.4346, 0.3682, 0.8468], ["B", 0.7986, 0.6085, 0.8579], ["O", 0.7154, 0.934, 0.6657], ["O", 0.1589, 0.8738, 0.8993], ["O", 0.2062, 0.1573, 0.7776], ["O", 0.2228, 0.7262, 0.7258], ["O", 0.1607, 0.6829, 0.6632], ["O", 0.4891, 0.444, 0.733], ["O", 0.3274, 0.2083, 0.435], ["B", 0.9071, 0.3458, 0.4429], ["O", 0.719, 0.9864, 0.8543], ["O", 0.919, 0.9478, 0.5963], ["B", 0.797, 0.8388, 0.6692], ["O", 0.9785, 0.8899, 0.4914], ["O", 0.3492, 0.7804, 0.9152], ["O", 0.7477, 0.7146, 0.4369], ["B", 0.5439, 0.5569, 0.7285], ["O", 0.2426, 0.269, 0.61], ["B", 0.229, 0.7754, 0.5504], ["B", 0.1217, 0.091, 0.7577], ["B", 0.748, 0.6755, 0.6016], ["Ti", 0.0257, 0.458, 0.9511], ["B", 0.6393, 0.7044, 0.688], ["B", 0.4811, 0.2399, 0.4962], ["B", 0.2462, 0.7883, 0.893], ["B", 0.2178, 0.758, 0.6888], ["O", 0.2715, 0.8641, 0.6772], ["O", 0.8536, 0.6274, 0.5977], ["O", 0.7398, 0.7155, 0.8502], ["O", 0.8015, 0.3106, 0.4262], ["O", 0.5611, 0.2456, 0.5246], ["O", 0.4092, 0.9111, 0.4088], ["B", 0.0074, 0.5218, 0.8659], ["O", 0.1, 0.9564, 0.8395], ["B", 0.1963, 0.5683, 0.5803]]}, "definitions": "The barrier for holes is the channel's valence edge less the insulator's, and that for electrons is the insulator's conduction edge less the channel's. By our own rule, the glass's valence edge passes over one filled level for every 20 anions, which in oxides usually puts it 0.2 to 0.7 eV under the highest, and with nitrogen can put it further. Its conduction edge passes over up to as many empty levels that are spread over fewer than ten atoms.", "run_times": ["r²SCAN and HSE06 on the channel's crystal in our DFT code (8 atoms): 15 s on 16 vCPUs (AMD EPYC).", "melt, quench and vibrations of the glass with PET-MAD, 6 runs (130 atoms): 2,050 to 2,421 s each on 4 vCPUs (Intel Xeon).", "r²SCAN relaxation of the glass in our DFT code, 6 runs (130 atoms): 234 to 874 s each on 16 vCPUs (AMD EPYC).", "levels of the glass in our DFT code, once with HSE06 and twice with dielectric-dependent PBE0, 6 runs (130 atoms): 256 to 439 s each on 16 vCPUs (AMD EPYC).", "melt and quench of the insulator on the channel with PET-MAD, 10 runs (248 atoms): 749 to 1,585 s each on 16 vCPUs (AMD EPYC, Intel Xeon).", "r²SCAN relaxation of the stack in our DFT code, 10 runs (248 atoms): 198 to 351 s each on 16 vCPUs (AMD EPYC, Intel Xeon)."]}